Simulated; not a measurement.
{"series": "Responses to fields and strains: Hf0.5Zr0.5O2 with 1 uncompensated anion vacancy, in a cell of 32 formula units, as a (111) film", "what_changes": "the strain", "about": "These values are gathered from the members' own records, and the series may have further members that aren't given here. A pair of members is compared in the methods that have both. The methods disagree on it if two put it in opposite orders, each by more than any stated margin, and it's otherwise too close to tell if one is within that margin. Signs are counted likewise. A percentage is null where the mean size is within the margin. Agreement between methods doesn't show that they're right.", "quantities": [{"quantity": "the polar phase's static permittivity normal to the film", "methods_and_checks": ["DFT, for one domain at 0 K, from structures that the learned potential PET-MAD proposed. Each functional has its own relaxations. Against measurements, the static permittivity of stress-free cells in r²SCAN+rVV10 had errors of −31 to +145% (8 values) in HfO2 and its alloys and −11 to +27% (6 values) in ZrO2 and its alloys."], "members": [{"member": "-2%", "r²SCAN+rVV10": 23.3, "r²SCAN": 24.1, "PBEsol": 24.6, "LDA": 23.1}, {"member": "0%", "r²SCAN+rVV10": 23.2, "r²SCAN": 23.9, "PBEsol": 24.4, "LDA": 23.0}, {"member": "2%", "r²SCAN+rVV10": 24.0, "r²SCAN": 24.9, "PBEsol": 25.3, "LDA": 23.8}], "agreement": {"margin": 0.2, "all methods": {"on_each_member's_sign": {"agree": 3, "disagree": 0}, "on_each_pair's_order": {"agree": 2, "disagree": 0, "too_close_to_tell": 1}}, "r²SCAN against r²SCAN+rVV10": {"on_each_member's_sign": {"agree": 3, "disagree": 0}, "on_each_pair's_order": {"agree": 2, "disagree": 0, "too_close_to_tell": 1}, "mean_difference": 0.8, "mean_absolute_difference_as_percent_of_the_mean_size": 3.4, "mean_absolute_difference_in_changes_between_members_as_percent_of_their_mean_size": 25.0}, "PBEsol against r²SCAN+rVV10": {"on_each_member's_sign": {"agree": 3, "disagree": 0}, "on_each_pair's_order": {"agree": 2, "disagree": 0, "too_close_to_tell": 1}, "mean_difference": 1.27, "mean_absolute_difference_as_percent_of_the_mean_size": 5.4, "mean_absolute_difference_in_changes_between_members_as_percent_of_their_mean_size": 12.5}, "LDA against r²SCAN+rVV10": {"on_each_member's_sign": {"agree": 3, "disagree": 0}, "on_each_pair's_order": {"agree": 2, "disagree": 0, "too_close_to_tell": 1}, "mean_difference": -0.2, "mean_absolute_difference_as_percent_of_the_mean_size": 0.9, "mean_absolute_difference_in_changes_between_members_as_percent_of_their_mean_size": 0.0}}}, {"quantity": "the polar phase's e33, in C/m²", "methods_and_checks": ["DFT, for one domain at 0 K, from structures that the learned potential PET-MAD proposed. Each functional has its own relaxations. Signs are for an axis along the polarisation, as counted from the fluorite structure. This quantity wasn't checked against measurements in HfO2 or ZrO2."], "members": [{"member": "-2%", "r²SCAN+rVV10": -2.18, "r²SCAN": -1.92, "PBEsol": -2.07, "LDA": -2.36}, {"member": "0%", "r²SCAN+rVV10": -1.68, "r²SCAN": -1.51, "PBEsol": -1.6, "LDA": -1.79}, {"member": "2%", "r²SCAN+rVV10": -1.61, "r²SCAN": -1.59, "PBEsol": -1.54, "LDA": -1.61}], "agreement": {"margin": 0.015, "all methods": {"on_each_member's_sign": {"agree": 3, "disagree": 0}, "on_each_pair's_order": {"agree": 2, "disagree": 1}}, "r²SCAN against r²SCAN+rVV10": {"on_each_member's_sign": {"agree": 3, "disagree": 0}, "on_each_pair's_order": {"agree": 2, "disagree": 1}, "mean_difference": 0.15, "mean_absolute_difference_as_percent_of_the_mean_size": 8.2, "mean_absolute_difference_in_changes_between_members_as_percent_of_their_mean_size": 42.1}, "PBEsol against r²SCAN+rVV10": {"on_each_member's_sign": {"agree": 3, "disagree": 0}, "on_each_pair's_order": {"agree": 3, "disagree": 0}, "mean_difference": 0.0867, "mean_absolute_difference_as_percent_of_the_mean_size": 4.8, "mean_absolute_difference_in_changes_between_members_as_percent_of_their_mean_size": 7.0}, "LDA against r²SCAN+rVV10": {"on_each_member's_sign": {"agree": 3, "disagree": 0}, "on_each_pair's_order": {"agree": 3, "disagree": 0}, "mean_difference": -0.0967, "mean_absolute_difference_as_percent_of_the_mean_size": 5.3, "mean_absolute_difference_in_changes_between_members_as_percent_of_their_mean_size": 31.6}}}, {"quantity": "the polar phase's d33 with its plane clamped, in pm/V", "methods_and_checks": ["DFT, for one domain at 0 K, from structures that the learned potential PET-MAD proposed. Each functional has its own relaxations. Signs are for an axis along the polarisation, as counted from the fluorite structure. This quantity wasn't checked against measurements in HfO2 or ZrO2."], "members": [{"member": "-2%", "r²SCAN+rVV10": -3.8, "r²SCAN": -4.06, "PBEsol": -3.63, "LDA": -3.34}, {"member": "0%", "r²SCAN+rVV10": -2.5, "r²SCAN": -2.67, "PBEsol": -2.31, "LDA": -2.06}, {"member": "2%", "r²SCAN+rVV10": -1.39, "r²SCAN": -1.57, "PBEsol": -1.12, "LDA": -0.81}], "agreement": {"margin": 0.05, "all methods": {"on_each_member's_sign": {"agree": 3, "disagree": 0}, "on_each_pair's_order": {"agree": 3, "disagree": 0}}, "r²SCAN against r²SCAN+rVV10": {"on_each_member's_sign": {"agree": 3, "disagree": 0}, "on_each_pair's_order": {"agree": 3, "disagree": 0}, "mean_difference": -0.203, "mean_absolute_difference_as_percent_of_the_mean_size": 7.9, "mean_absolute_difference_in_changes_between_members_as_percent_of_their_mean_size": 3.7}, "PBEsol against r²SCAN+rVV10": {"on_each_member's_sign": {"agree": 3, "disagree": 0}, "on_each_pair's_order": {"agree": 3, "disagree": 0}, "mean_difference": 0.21, "mean_absolute_difference_as_percent_of_the_mean_size": 8.2, "mean_absolute_difference_in_changes_between_members_as_percent_of_their_mean_size": 4.1}, "LDA against r²SCAN+rVV10": {"on_each_member's_sign": {"agree": 3, "disagree": 0}, "on_each_pair's_order": {"agree": 3, "disagree": 0}, "mean_difference": 0.493, "mean_absolute_difference_as_percent_of_the_mean_size": 19.2, "mean_absolute_difference_in_changes_between_members_as_percent_of_their_mean_size": 5.8}}}, {"quantity": "the tetragonal phase's static permittivity normal to the film, with its fourfold axis at about 55° to the film's normal", "methods_and_checks": ["DFT, for one domain at 0 K, from structures that the learned potential PET-MAD proposed. Each functional has its own relaxations. Against measurements, the static permittivity of stress-free cells in r²SCAN+rVV10 had errors of −31 to +145% (8 values) in HfO2 and its alloys and −11 to +27% (6 values) in ZrO2 and its alloys."], "members": [{"member": "-2%", "note": "In every method the tetragonal cell has distorted with the cell's own period, and only 0% of the Hf and Zr that could have eight bonds keep them. That can halve its permittivity.", "r²SCAN+rVV10": 20.2, "r²SCAN": 19.4, "PBEsol": 19.8, "LDA": 22.3}, {"member": "0%", "r²SCAN+rVV10": 66.1, "r²SCAN": 84.6, "PBEsol": 69.1, "LDA": 49.6}, {"member": "2%", "note": "In every method the tetragonal cell has distorted with the cell's own period, and only 29 to 46% of the Hf and Zr that could have eight bonds keep them. That can halve its permittivity.", "r²SCAN+rVV10": 30.1, "r²SCAN": 30.2, "PBEsol": 30.0, "LDA": 29.1}], "agreement": {"margin": 0.5, "all methods": {"on_each_member's_sign": {"agree": 3, "disagree": 0}, "on_each_pair's_order": {"agree": 3, "disagree": 0}}, "r²SCAN against r²SCAN+rVV10": {"on_each_member's_sign": {"agree": 3, "disagree": 0}, "on_each_pair's_order": {"agree": 3, "disagree": 0}, "mean_difference": 5.93, "mean_absolute_difference_as_percent_of_the_mean_size": 16.7, "mean_absolute_difference_in_changes_between_members_as_percent_of_their_mean_size": 42.0}, "PBEsol against r²SCAN+rVV10": {"on_each_member's_sign": {"agree": 3, "disagree": 0}, "on_each_pair's_order": {"agree": 3, "disagree": 0}, "mean_difference": 0.833, "mean_absolute_difference_as_percent_of_the_mean_size": 3.0, "mean_absolute_difference_in_changes_between_members_as_percent_of_their_mean_size": 7.4}, "LDA against r²SCAN+rVV10": {"on_each_member's_sign": {"agree": 3, "disagree": 0}, "on_each_pair's_order": {"agree": 3, "disagree": 0}, "mean_difference": -5.13, "mean_absolute_difference_as_percent_of_the_mean_size": 16.8, "mean_absolute_difference_in_changes_between_members_as_percent_of_their_mean_size": 40.5}}}, {"quantity": "the monoclinic phase's static permittivity normal to the film, with its long axis (when stress-free) at about 55° to the film's normal, its twofold axis at about 55° to the film's normal and the normal within its acute angle", "methods_and_checks": ["DFT, for one domain at 0 K, from structures that the learned potential PET-MAD proposed. Each functional has its own relaxations. Against measurements, the static permittivity of stress-free cells in r²SCAN+rVV10 had errors of −31 to +145% (8 values) in HfO2 and its alloys and −11 to +27% (6 values) in ZrO2 and its alloys."], "members": [{"member": "-2%", "note": "In every method the monoclinic cell lies 37 to 43% of the way from the pure phase to the tetragonal phase, so its permittivity can be far from an undistorted one's.", "r²SCAN+rVV10": 20.0, "r²SCAN": 20.1, "PBEsol": 20.6, "LDA": 20.3}, {"member": "0%", "note": "In every method the monoclinic cell lies 28 to 33% of the way from the pure phase to the tetragonal phase, so its permittivity can be far from an undistorted one's.", "r²SCAN+rVV10": 21.2, "r²SCAN": 21.5, "PBEsol": 21.7, "LDA": 20.8}], "agreement": {"margin": 0.2, "all methods": {"on_each_member's_sign": {"agree": 2, "disagree": 0}, "on_each_pair's_order": {"agree": 1, "disagree": 0}}, "r²SCAN against r²SCAN+rVV10": {"on_each_member's_sign": {"agree": 2, "disagree": 0}, "on_each_pair's_order": {"agree": 1, "disagree": 0}, "mean_difference": 0.2, "mean_absolute_difference_as_percent_of_the_mean_size": 1.0, "mean_absolute_difference_in_changes_between_members_as_percent_of_their_mean_size": 16.7}, "PBEsol against r²SCAN+rVV10": {"on_each_member's_sign": {"agree": 2, "disagree": 0}, "on_each_pair's_order": {"agree": 1, "disagree": 0}, "mean_difference": 0.55, "mean_absolute_difference_as_percent_of_the_mean_size": 2.7, "mean_absolute_difference_in_changes_between_members_as_percent_of_their_mean_size": 8.3}, "LDA against r²SCAN+rVV10": {"on_each_member's_sign": {"agree": 2, "disagree": 0}, "on_each_pair's_order": {"agree": 1, "disagree": 0}, "mean_difference": -0.05, "mean_absolute_difference_as_percent_of_the_mean_size": 1.7, "mean_absolute_difference_in_changes_between_members_as_percent_of_their_mean_size": 58.3}}}]}